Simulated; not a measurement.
{"formula": "Fr2TlNbO4", "space_group": "I-4", "property": "electric field gradients and quadrupole couplings", "method": {"name": "r²SCAN", "program": "dft", "known_error": "In our tests on 74 crystals, 83 quadrupole couplings of various elements lay typically 10% from the measured ones, and within 25% four times in five, though small ones can be far off."}, "notes": ["The gradients are for atoms at rest. Vzz is the tensor's principal value of largest size. A coupling is the size of eQVzz/h, for the isotope's tabulated quadrupole moment Q (Stone, IAEA, INDC(NDS)-0833, 2021). A site's number counts its element's sites in the structure's order.", "Spin–orbit coupling is left out, which can move the gradients at and beside Tl. In our tests it moved some heavy elements' by next to nothing, and Bi's in Bi₂Se₃ by over half.", "We haven't compared a gradient at Fr1, Fr2 and Tl with measurement, so the known error doesn't cover it.", "The remaining notes are on the crystal's structure and ground state.", "Nearly all the compounds of Fr from which the hull is built are copies of like elements' compounds, so a missing competing phase is likelier than usual.", "The gap in r²SCAN is typically 20 to 30% too narrow, by our tests.", "With spin–orbit coupling a gap in r²SCAN is usually too narrow, so it needn't be nearer the real one than the gap without."], "structure": {"cell": {"a": 7.002, "c": 8.201}, "sites": [["Fr", "2a", 0, 0, 0], ["Fr", "2c", 0, 0.5, 0.25], ["Tl", "2b", 0, 0, 0.5], ["Nb", "2d", 0, 0.5, 0.75], ["O", "8g", 0.1328, 0.327, 0.6208]], "relaxed_in": "r²SCAN", "starting_structure": "a guess, made by putting other elements into another crystal's structure, with its cell estimated from like compounds, by learned potentials and a fit to DFT's volumes"}, "values": {"sites": {"Fr1": {"Vzz_1e21_V_per_m2": 30.9, "asymmetry": 0.0}, "Fr2": {"Vzz_1e21_V_per_m2": -18.6, "asymmetry": 0.0}, "Tl": {"Vzz_1e21_V_per_m2": 18.1, "asymmetry": 0.0}, "Nb": {"Vzz_1e21_V_per_m2": 0.98, "asymmetry": 0.0, "Vzz_axis": "along c", "isotope": "93Nb", "quadrupole_coupling_size_MHz": 7.62, "highest_NQR_line_MHz": 1.27}, "O": {"Vzz_1e21_V_per_m2": -0.93, "asymmetry": 0.38, "isotope": "17O", "quadrupole_coupling_size_MHz": 0.574, "highest_NQR_line_MHz": 0.168}}}, "ground_state": {"method": "r²SCAN", "program": "dft", "energy_above_hull_meV_per_atom": 46, "magnetic_order": "none"}, "notes_on_the_results": {"notes": ["By Löwdin's projections, Nb's d orbitals hold 3.27 electrons, and dxy + dx²−y² − (dxz + dyz)/2 − dz² is −0.01, with z along the axis of Vzz. These counts move charge from anions to cations, so they compare only between sites with like neighbours, and to about 0.03 electron. A positive imbalance makes Vzz more positive, but uneven p orbitals, which aren't counted, often outweigh it."]}, "run_times": {"this_property": ["r²SCAN single point with electric field gradients (8 atoms, 192 k-points): 7 s on 4 vCPUs (AMD EPYC).", "r²SCAN single point (8 atoms, 192 k-points): 8 s on 4 vCPUs (AMD EPYC).", "Together these used 60 vCPU-seconds."]}}